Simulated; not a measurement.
{"molecule": "AlMe(NHtBu)", "what": "The cross section and rate for the ionisation of (tert-butylamido)(methyl)aluminium by electrons, with its polarisability, in the gas", "formula": "C5H13AlN", "ligands": {"Me": "methyl", "NHtBu": "tert-butylamido"}, "about": "Each species is calculated as one molecule in vacuum, in its lowest form found. Molecules are chosen to fill series, and some have never been made.", "series": ["The ions of MMe(NHtBu), in the gas", "The ions of Al(NHtBu)X, in the gas", "The ions of AlMeX, in the gas"], "method": {"structure": "The lowest form found of the neutral, a doublet, from starts that the learned potential OrbMol-v2 proposed. It was relaxed in ωB97X-D3(BJ), in PySCF.", "cross_section": "The binary-encounter-Bethe (BEB) model of Kim and Rudd (Phys. Rev. A 50, 3954), a formula with no fitted constant, on the binding and kinetic energies of Hartree–Fock orbitals from PySCF 2.15.1. Those are in def2-TZVP. The level with the largest share (97%) of the orbital that ωB97X-D3(BJ)'s ion lacks is moved to ωB97M-V's vertical ionisation energy, as is any that lies above that, and the others keep Hartree–Fock's energies, which are often too deep. The rates depend strongly on those levels, so they're rougher than the peak. It's the total over all the ions that a collision gives, but leaves out excitation followed by autoionisation. Orbitals of like energies are listed together. Atoms beyond Ne have that basis uncontracted, and SBKJC core potentials, after Huo and Kim (Chem. Phys. Lett. 319, 576). Ionisation from those cores is left out.", "on_G₀W₀'s_levels": "The same sum, on ωB97X-D3(BJ)'s orbitals in that basis, with their binding energies from PySCF's G₀W₀ (density-fitted, by analytic continuation), and with no level moved. Each estimates a band of the photoelectron spectrum, without spin–orbit coupling, though beyond about 20 eV a real band often breaks up into satellites. Levels that DFT puts deeper than 40 eV only keep DFT's energies, and are marked so. A level's make-up is Löwdin's, in the free atoms' orbitals. Each spin has levels of its own, which only roughly stand for the ion's multiplets.", "dipole_and_polarisability": "ωB97M-V without its VV10 term, in PySCF, with all electrons in x2c-TZVPPall and diffuse functions. The polarisability is the electronic part alone, from the dipole in small static fields."}, "checks_against_measurements": ["On 13 measured peak cross sections of main-group molecules (etchants, CO2 and halides of Si, Ga, Ge and Sn), BEB on Hartree–Fock's levels is off by a mean of 1.54 Å² (20.6%), and it misses the limits that were set beforehand (20% in values, 50% in their differences, and 85% of those with the right sign). Its mean signed error is -9.8%, and its largest is 3.71 Å². Its differences between related molecules are 38% off, and 10 of the 11 that are clearly not zero have the right sign. On those 13, BEB on G₀W₀'s levels is off by 22.7%, and misses the limits too. On 7 more (alcohols, oxides of nitrogen and C2H2), which are too few to judge, the two are off by 12.5% and 20.6%, or 16.1% and 19.5% with a rough value for SiMe4.", "The rates, and the cross sections away from the peak, aren't checked.", "On 240 measured photoelectron bands up to 20 eV, of 50 small closed-shell molecules with no metal (matched in order), G₀W₀ is off by a mean of 0.24 eV (1.6%) and at most 1.0 eV, which passes the limit of 3% that was set beforehand. On 58 measured first bands of closed shells, many with heavy atoms, G₀W₀ is off by a mean of 0.15 eV (1.3%) and at most 0.5 eV, which passes the limit of 3% that was set beforehand. Radicals' aren't checked.", "On 16 measured polarisabilities (of hydrides, halides, three metallocenes and OsO4), ωB97M-V is off by a mean of 0.31 Å³ (3.6%), which passes the limit of 6% that was set beforehand, as do its trends. It had no case like this one, so this counts as unchecked."], "vertical_ionisation_energy_eV": {"ωB97M-V": 6.86, "PBE0-D3(BJ)": 7.06, "r²SCAN-D4": 7.09, "B2GP-PLYP-D3(BJ)": 6.97, "CCSD(T)": 7.01}, "Hartree–Fock_orbitals_[binding_eV,kinetic_eV,electrons]": [[7.8, 15.0, 1, "moved to the ionisation energy"], [9.8, 39.8, 2], [11.1, 27.9, 1], [11.7, 31.6, 1], [12.6, 33.7, 2], [12.9, 33.2, 2], [13.7, 32.7, 2], [13.9, 29.1, 3], [14.2, 29.8, 1], [14.4, 24.9, 4], [14.7, 26.7, 2], [15.4, 27.0, 2], [16.4, 26.4, 2], [16.8, 28.1, 2], [17.3, 29.4, 2], [20.3, 37.1, 2], [24.7, 32.0, 2], [25.3, 34.6, 4], [27.6, 41.5, 2], [31.8, 42.8, 2], [305.2, 435.9, 10], [422.2, 601.9, 2]], "BEB_cross_section_Å²": {"8 eV": 0.292, "10 eV": 0.797, "12 eV": 1.49, "15 eV": 3.16, "20 eV": 7.42, "30 eV": 13.5, "50 eV": 18.3, "70 eV": 19.1, "100 eV": 18.4, "200 eV": 14.4, "500 eV": 8.31, "1000 eV": 5.01}, "its_peak": {"eV": 70, "Å²": 19.1}, "BEB_rate_coefficient_for_Maxwellian_electrons_m³_per_s": {"kT = 2 eV": {"value": 1e-15, "with_the_methods'_highest_and_lowest_ionisation_energies": [9e-16, 1e-15]}, "kT = 3 eV": {"value": 5.6e-15, "with_the_methods'_highest_and_lowest_ionisation_energies": [5.2e-15, 5.6e-15]}, "kT = 5 eV": {"value": 2.9e-14, "with_the_methods'_highest_and_lowest_ionisation_energies": [2.8e-14, 2.9e-14]}, "kT = 10 eV": {"value": 1.4e-13, "with_the_methods'_highest_and_lowest_ionisation_energies": [1.4e-13, 1.4e-13]}}, "on_G₀W₀'s_levels": {"G₀W₀_levels_[binding_eV,kinetic_eV,electrons,make-up]": [[7.4, 16.2, 1, "43% Al 3p, 32% Al 3s"], [8.9, 40.4, 2, "74% N 2p"], [10.5, 30.5, 1, "61% C 2p"], [10.9, 33.2, 1, "59% C 2p"], [11.8, 34.0, 2, "70% C 2p, 20% H 1s"], [12.1, 33.8, 2, "65% C 2p, 27% H 1s"], [12.9, 32.7, 2, "48% C 2p, 22% H 1s"], [13.2, 30.0, 4, "51% C 2p, 38% H 1s"], [13.8, 26.0, 6, "59% C 2p, 36% H 1s"], [14.4, 27.2, 2, "50% C 2p, 28% H 1s"], [15.3, 27.5, 3, "61% C 2p, 23% H 1s"], [15.5, 28.6, 1, "51% C 2p, 20% N 2p"], [16.0, 29.8, 2, "46% C 2p, 24% N 2p"], [18.3, 38.1, 2, "26% H 1s, 25% C 2p"], [21.7, 32.8, 2, "52% C 2s, 38% H 1s"], [22.3, 35.4, 4, "48% C 2s, 32% H 1s"], [23.9, 42.6, 2, "32% C 2s, 24% N 2s"], [27.1, 43.1, 2, "36% C 2s, 32% N 2s"], [279.3, 435.5, 10, "99% C 1s", "DFT's"], [391.1, 601.4, 2, "100% N 1s", "DFT's"]], "BEB_cross_section_Å²": {"8 eV": 0.131, "10 eV": 0.711, "12 eV": 1.53, "15 eV": 3.83, "20 eV": 8.75, "30 eV": 15.5, "50 eV": 20.5, "70 eV": 21.3, "100 eV": 20.3, "200 eV": 15.7, "500 eV": 9.06, "1000 eV": 5.44}, "its_peak": {"eV": 68, "Å²": 21.3}, "BEB_rate_coefficient_for_Maxwellian_electrons_m³_per_s": {"kT = 2 eV": 9.6e-16, "kT = 3 eV": 6e-15, "kT = 5 eV": 3.3e-14, "kT = 10 eV": 1.6e-13}, "agreement": "Its first level, at 7.36 eV, is 7% above ωB97M-V's vertical ionisation energy. Its peak is 11% above that on Hartree–Fock's levels, and its rate at kT = 3 eV is 7% above theirs."}, "in_ωB97M-V": {"dipole_moment_D": 0.76, "mean_polarisability_Å³": 16.7}, "atoms_in_ωB97X-D3(BJ)_Å": "Al 0.000 0.000 0.000; C 0.268 1.950 0.119; H -0.691 2.492 0.058; H 0.918 2.310 -0.697; H 0.735 2.230 1.078; C 0.105 -3.063 -0.890; C 0.939 -2.177 -1.819; C 0.398 -2.283 -3.254; C 2.406 -2.634 -1.786; N 0.847 -0.789 -1.358; H -0.953 -2.753 -0.897; H 0.154 -4.116 -1.209; H 0.473 -3.002 0.146; H 0.469 -3.315 -3.635; H -0.656 -1.967 -3.290; H 0.972 -1.631 -3.933; H 3.026 -1.991 -2.432; H 2.511 -3.673 -2.140; H 2.803 -2.571 -0.761; H 1.390 -0.178 -1.958", "run_times": ["ωB97X-D3(BJ) relaxations of a neutral species, with its vibrations, and its single points in four functionals and with spin–orbit coupling, and its ions at that structure, its Hartree–Fock orbitals and its dipole in small fields, in PySCF (20 atoms): 1,069 s on 8 vCPUs (AMD EPYC).", "ωB97X-D3(BJ) single points of a neutral and its cation, with the neutral's Hartree–Fock orbitals and G0W0 levels, in PySCF (20 atoms): 86 s on 8 vCPUs (AMD EPYC)."]}